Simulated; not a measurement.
{"formula": "Rb2MnBr4", "space_group": "I4/mmm", "property": "effective masses", "method": {"name": "r²SCAN+U+rVV10 without spin–orbit coupling or phonons, as the bare bands' conductivity masses, averaged over each edge's carriers at 300 K", "program": "The DFT code and BoltzTraP2 26.3.1"}, "notes": ["A carrier's mass is the harmonic mean over directions.", "The distance to the next band is the least at one k-point, among the states within 0.1 eV of the edge.", "The masses are averaged over magnetic domains.", "The moments are held in their order, which a real crystal may have lost at 300 K. Another order, even of nearly the same energy, can halve or double a heavy mass.", "These masses can depend strongly on the U, and with the same U two codes differed by a quarter in one of our tests. Real carriers in such a crystal may hop as small polarons, which are left out.", "The remaining notes are on the crystal's structure and ground state.", "In our tests on five chlorides and bromides, the gap in r²SCAN with a U was up to 1.5 eV too narrow.", "r²SCAN+U+rVV10 can choose the wrong magnetic order, or give one to a crystal that really has none."], "caution": "Some of these results are doubtful; see the notes after them.", "values": {"electron_mass_mₑ": 0.5, "electron_masses_by_direction_mₑ": {"in the ab plane": 0.39, "along c": 1.1}, "electron_density_of_states_mass_mₑ": 0.51, "effective_density_of_conduction_states_at_300_K_per_cm3": 9.2e+18, "distance_to_the_next_conduction_band_of_its_spin_eV": 0.18, "hole_mass_mₑ": 3.1, "hole_masses_by_direction_mₑ": {"in the ab plane": 4.2, "along c": 2.0}, "hole_density_of_states_mass_mₑ": 2.9, "effective_density_of_valence_states_at_300_K_per_cm3": 1.2e+20, "distance_to_the_next_valence_band_of_its_spin_eV": 0.15}, "structure": {"cell": {"a": 5.307, "c": 16.857}, "sites": [["Rb", "4e", 0, 0, 0.3596], ["Mn", "2a", 0, 0, 0], ["Br", "4c", 0, 0.5, 0], ["Br", "4e", 0, 0, 0.1596]], "relaxed_in": "r²SCAN+U+rVV10 (U = 1.7 eV on Mn)", "starting_structure": "a calculated one from the Materials Project"}, "ground_state": {"method": "r²SCAN+U+rVV10", "program": "dft", "energy_above_hull_meV_per_atom": 10, "magnetic_order": "antiferromagnetic"}, "notes_on_the_results": {"notes": ["The magnetic cell is twice as large as the crystal's primitive cell. That folds the bands, so the next band can be the same one, brought from another wavevector."], "on_the_method": {"known_error": "We have no test on magnets or on bands as narrow as its holes', whose masses depend strongly on the functional and the U, and whose real carriers often hop as small polarons."}}, "run_times": {"this_property": ["r²SCAN+U+rVV10 single point with band energies, 6 runs (14 atoms, 90 k-points, spin-polarised): from 12 s (bands at 27 k-points) to 56 s (bands at 181 k-points) on 16 vCPUs (AMD EPYC), summing to 3.7 min.", "BoltzTraP2, band interpolation and Boltzmann transport (14 atoms, 18 bands, 427 irreducible k-points): 15 s on 4 vCPUs (Intel Xeon).", "Together these used 60 vCPU-minutes."]}}